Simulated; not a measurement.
{"formula": "CrSiO2", "space_group": "P2/c", "property": "altermagnetism and spin splitting", "method": {"name": "r²SCAN+U (U = 1 eV on Cr)", "program": "dft", "known_error": "Its classing of a given order agreed with a second analysis for all 137 antiferromagnets in our tests, so it is as sure as the calculated order and structure."}, "notes": ["The remaining notes are on the crystal's structure and ground state.", "r²SCAN+U can choose the wrong magnetic order, or give one to a crystal that really has none."], "caution": "The crystal's structure or ground state is in some doubt; see the notes after the results.", "values": {"is_altermagnet": false, "largest_spin_moment_within_a_sphere_μB": 2.41}, "structure": {"cell": {"a": 6.19, "b": 2.861, "c": 5.015, "beta": 105.98}, "sites": [["Cr", "2e", 0, 0.2321, 0.25], ["Si", "2f", 0.5, 0.6565, 0.25], ["O", "4g", 0.1807, 0.2725, 0.6424]], "relaxed_in": "r²SCAN+U (U = 1 eV on Cr)", "starting_structure": "a calculated one from the Alexandria database"}, "ground_state": {"method": "r²SCAN+U", "program": "dft", "energy_above_hull_meV_per_atom": 615, "magnetic_order": "antiferromagnetic"}, "notes_on_the_results": {"notes": ["In the calculated order, spins are opposed in all of the Cr–Cr pairs at 2.84 Å and in all at 2.86 Å. The real crystal's pattern can be another.", "It isn't an altermagnet, since a translation takes one spin's atoms to the other's, which makes the two spins' bands the same at every k-point. None of the orders that were searched is one.", "The remaining notes are on the crystal's structure and ground state.", "The crystal's relaxation began in space group R-3m with 4 atoms in the primitive cell, and didn't keep that symmetry.", "The lowest calculated mixture of competing phases rests on the fitted energy of Cr, with which that metal's compounds are usually off by 0.1 eV for each of its atoms, and seldom by over 0.3. Alloys and other metal-rich compounds of Cr are left out in r²SCAN+U, and one of them might lower the mixture.", "The crystal comes out as a metal with its U, which suits insulators: a U favours moments, and an order of charges or orbitals that would open a gap can be missed."]}}